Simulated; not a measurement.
{"formula": "Os2Si3", "space_group": "Pbcn", "property": "relaxed structure and ground state", "method": {"name": "LDA", "program": "dft", "in_general": "The crystal is relaxed with density functional theory in a plane-wave PAW code, using LDA, the local density approximation, with spin. DFT starts from a learned potential's guess (PET-MAD or PET-OMat) where that lies near the starting structure, and from the starting structure too where the guess goes far. A few collinear magnetic orders are tried wherever a moment survives, and the relaxation keeps the starting symmetry unless such an order lowers it. All this is at 0 K, for perfectly ordered crystals, without zero-point energy, spin–orbit coupling, a Hubbard U or long-range dispersion forces.", "caveats": ["Its PAW files were made for PBE, and in tests two programs' LDA formation energies typically differed by 0.01 eV per atom, and by 0.02 in oxides."]}, "structure": {"cell": {"a": 11.078, "b": 8.917, "c": 5.548}, "sites": [["Os", "4c", 0, 0.0381, 0.25], ["Os", "4c", 0, 0.576, 0.25], ["Os", "8d", 0.2453, 0.1868, 0.2361], ["Si", "8d", 0.0739, 0.2056, 0.9438], ["Si", "8d", 0.1298, 0.3922, 0.3949], ["Si", "8d", 0.1815, 0.0634, 0.5893]], "relaxed_in": "LDA", "starting_structure": "a calculated one from the Materials Project", "before_relaxation": {"space_group": "Pbcn", "cell": {"a": 11.195, "b": 8.966, "c": 5.598}, "sites": [["Os", "4c", 0, 0.0371, 0.25], ["Os", "4c", 0, 0.577, 0.25], ["Os", "8d", 0.2448, 0.1872, 0.2374], ["Si", "8d", 0.0745, 0.2043, 0.9418], ["Si", "8d", 0.1312, 0.3951, 0.397], ["Si", "8d", 0.1809, 0.0633, 0.5894]]}}, "values": {"volume_Å3_per_atom": 13.7, "density_g_per_cm3": 11.26, "formation_energy_eV_per_atom": -0.498, "band_gap_eV": 0.81, "least_direct_gap_eV": 0.81, "magnetic_order": "none"}, "notes_on_the_results": {"notes": ["Relaxed Os₂Si₃: space group Pbcn, 40 atoms in the primitive cell, 13.70 Å³ per atom, 11.26 g/cm³", "Neighbours: Os1 has 8 Si at 2.38 to 2.76 Å and 4 Os (2 at 2.86 and 2 at 3.02 Å). Os2 has 6 Si (2 at 2.32, 2 at 2.37 and 2 at 2.46 Å) and 4 Os (2 at 2.99 and 2 at 3.09 Å). Os3 has 7 Si at 2.36 to 2.51 Å and 4 Os (1 at 2.99, 2 at 3.00 and 1 at 3.02 Å). Si1 has 5 Os at 2.37 to 2.56 Å and 3 Si (1 at 2.63, 1 at 2.70 and 1 at 2.80 Å). Si2 has 4 Os at 2.32 to 2.46 Å and 2 Si at 2.72 and 2.80 Å. Si3 has 5 Os at 2.36 to 2.76 Å and 4 Si (1 at 2.63, 1 at 2.72 and 2 at 2.80 Å).", "Formation energy: −0.498 eV per atom, from hcp Os (space group P6_3/mmc) and Si (space group Fd-3m).", "Magnetism: no moments survive from a start with parallel spins.", "Band gap (LDA): 0.81 eV, direct, at Γ."]}, "run_times": {"this_calculation": ["The learned potential PET-MAD, first guess at the structure, which DFT may not use (40 atoms): 28 s on 4 vCPUs (AMD EPYC).", "LDA single point (40 atoms, 16 k-points, spin-polarised): 94 s on 4 vCPUs (Intel Xeon).", "LDA single point, 2 runs (40 atoms): 13 s (90 k-points) and 19 s (96 k-points) on 16 vCPUs (AMD EPYC).", "LDA relaxation (40 atoms, 32 k-points, 5 steps): 11 s on 16 vCPUs (AMD EPYC).", "LDA single point with band energies, 3 runs (40 atoms, 54 k-points): from 10 s (bands at 6 k-points) to 22 s (bands at 69 k-points) on 16 vCPUs (AMD EPYC), summing to 47 s.", "Together these used 32 vCPU-minutes."]}}